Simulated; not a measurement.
{"series": "Core levels of the products of the adsorption of acetone on amorphous SiO₂", "what_changes": "how the surface is ended", "about": "These values are gathered from the members' own records, and the series may have further members that aren't given here. A pair of members is compared in the methods that have both. The methods disagree on it if two put it in opposite orders, each by more than any stated margin, and it's otherwise too close to tell if one is within that margin. Signs are counted likewise. A percentage is null where the mean size is within the margin. Agreement between methods doesn't show that they're right.", "quantities": [{"quantity": "O 1s binding energy from the clean face's vacuum level, in eV", "methods_and_checks": ["Plane-wave PAW DFT in VASP 6.6.1, as the difference of total energies with and without a core hole, corrected on a surface for the hole's periodic images. Each functional takes the same structure, which r²SCAN+rVV10 in our DFT code relaxed, mostly from a learned potential's proposal. Each element's binding energies are tied to one measured line, so the functionals' agreement on their size shows little, and it's their changes between members that test them. The runs have a frozen core, and on our test molecules r²SCAN's 2p shifts of Al, Si, P and S were on average 6 to 7% larger than all-electron PySCF's, by up to 0.6 eV, and some metals' were off by as large a share or more. A small shift whose initial- and final-state parts nearly cancel can be off by a larger one. A member with unlike atoms of an element gives the sort that its note names. Unless the quantity names an element, that atom can be of another element from one member to the next, as the one that binds comes first. Outside metals each face has its own zero, its vacuum level, so a change of binding energy between faces includes that of their potentials, and spectra wouldn't show it as it stands. Members can differ in their site and coverage, and their own records have the known errors."], "members": [{"member": "amorphous SiO₂ with 4.1 Si–CH₃ per nm²", "note": "1s of O in C3H6O, bonded to C, and to Si of the surface; its sort is unchecked against measurements", "r²SCAN": 537.0, "HSE06": 536.97, "PBEsol": 537.05}, {"member": "amorphous SiO₂ with 4.1 F per nm²", "note": "1s of O in C3H6O, bonded to C, and to Si of the surface; its sort is unchecked against measurements", "r²SCAN": 538.25, "HSE06": 538.25, "PBEsol": 538.28}, {"member": "amorphous SiO₂ with 4.1 OH per nm²", "note": "1s of O in C3H6O, bonded to C, and to Si of the surface; its sort is unchecked against measurements", "r²SCAN": 538.41, "HSE06": 538.42, "PBEsol": 538.46}, {"member": "amorphous SiO₂ with 2.1 OSiMe₃ and 2.1 OH per nm²", "note": "1s of O in C3H6O, bonded to C, and to Si of the surface; its sort is unchecked against measurements", "r²SCAN": 536.46, "HSE06": 536.42, "PBEsol": 536.52}, {"member": "dried amorphous SiO₂, with strained, exposed Si and 1.4 free OH per nm²", "note": "1s of O in C3H6O, bonded to C, and to Si of the surface; its sort is unchecked against measurements", "r²SCAN": 537.93, "HSE06": 537.92, "PBEsol": 537.98}], "agreement": {"margin": 0.1, "all methods": {"on_each_member's_sign": {"agree": 5, "disagree": 0}, "on_each_pair's_order": {"agree": 10, "disagree": 0}}, "HSE06 against r²SCAN": {"on_each_member's_sign": {"agree": 5, "disagree": 0}, "on_each_pair's_order": {"agree": 10, "disagree": 0}, "mean_difference": -0.014, "mean_absolute_difference_as_percent_of_the_mean_size": 0.0, "mean_absolute_difference_in_changes_between_members_as_percent_of_their_mean_size": 2.5}, "PBEsol against r²SCAN": {"on_each_member's_sign": {"agree": 5, "disagree": 0}, "on_each_pair's_order": {"agree": 10, "disagree": 0}, "mean_difference": 0.048, "mean_absolute_difference_as_percent_of_the_mean_size": 0.0, "mean_absolute_difference_in_changes_between_members_as_percent_of_their_mean_size": 1.2}}}, {"quantity": "shift from free acetone's O bonded to C, in eV", "methods_and_checks": ["Plane-wave PAW DFT in VASP 6.6.1, as the difference of total energies with and without a core hole, corrected on a surface for the hole's periodic images. Each functional takes the same structure, which r²SCAN+rVV10 in our DFT code relaxed, mostly from a learned potential's proposal. Each element's binding energies are tied to one measured line, so the functionals' agreement on their size shows little, and it's their changes between members that test them. The runs have a frozen core, and on our test molecules r²SCAN's 2p shifts of Al, Si, P and S were on average 6 to 7% larger than all-electron PySCF's, by up to 0.6 eV, and some metals' were off by as large a share or more. A small shift whose initial- and final-state parts nearly cancel can be off by a larger one. A member with unlike atoms of an element gives the sort that its note names. Unless the quantity names an element, that atom can be of another element from one member to the next, as the one that binds comes first. Outside metals each face has its own zero, its vacuum level, so a change of binding energy between faces includes that of their potentials, and spectra wouldn't show it as it stands. Members can differ in their site and coverage, and their own records have the known errors."], "members": [{"member": "amorphous SiO₂ with 4.1 Si–CH₃ per nm²", "note": "1s of O in C3H6O, bonded to C, and to Si of the surface; counted from free acetone's O bonded to C; its sort is unchecked against measurements", "r²SCAN": -0.78, "HSE06": -0.82, "PBEsol": -0.84}, {"member": "amorphous SiO₂ with 4.1 F per nm²", "note": "1s of O in C3H6O, bonded to C, and to Si of the surface; counted from free acetone's O bonded to C; its sort is unchecked against measurements", "r²SCAN": 0.47, "HSE06": 0.45, "PBEsol": 0.39}, {"member": "amorphous SiO₂ with 4.1 OH per nm²", "note": "1s of O in C3H6O, bonded to C, and to Si of the surface; counted from free acetone's O bonded to C; its sort is unchecked against measurements", "r²SCAN": 0.63, "HSE06": 0.62, "PBEsol": 0.57}, {"member": "amorphous SiO₂ with 2.1 OSiMe₃ and 2.1 OH per nm²", "note": "1s of O in C3H6O, bonded to C, and to Si of the surface; counted from free acetone's O bonded to C; its sort is unchecked against measurements", "r²SCAN": -1.32, "HSE06": -1.37, "PBEsol": -1.36}, {"member": "dried amorphous SiO₂, with strained, exposed Si and 1.4 free OH per nm²", "note": "1s of O in C3H6O, bonded to C, and to Si of the surface; counted from free acetone's O bonded to C; its sort is unchecked against measurements", "r²SCAN": 0.15, "HSE06": 0.12, "PBEsol": 0.1}], "agreement": {"margin": 0.1, "all methods": {"on_each_member's_sign": {"agree": 4, "disagree": 0, "too_close_to_tell": 1}, "on_each_pair's_order": {"agree": 10, "disagree": 0}}, "HSE06 against r²SCAN": {"on_each_member's_sign": {"agree": 5, "disagree": 0}, "on_each_pair's_order": {"agree": 10, "disagree": 0}, "mean_difference": -0.03, "mean_absolute_difference_as_percent_of_the_mean_size": 4.5, "mean_absolute_difference_in_changes_between_members_as_percent_of_their_mean_size": 1.9}, "PBEsol against r²SCAN": {"on_each_member's_sign": {"agree": 4, "disagree": 0, "too_close_to_tell": 1}, "on_each_pair's_order": {"agree": 10, "disagree": 0}, "mean_difference": -0.058, "mean_absolute_difference_as_percent_of_the_mean_size": 8.7, "mean_absolute_difference_in_changes_between_members_as_percent_of_their_mean_size": 1.7}}}, {"quantity": "C 1s binding energy from the clean face's vacuum level, in eV", "methods_and_checks": ["Plane-wave PAW DFT in VASP 6.6.1, as the difference of total energies with and without a core hole, corrected on a surface for the hole's periodic images. Each functional takes the same structure, which r²SCAN+rVV10 in our DFT code relaxed, mostly from a learned potential's proposal. Each element's binding energies are tied to one measured line, so the functionals' agreement on their size shows little, and it's their changes between members that test them. The runs have a frozen core, and on our test molecules r²SCAN's 2p shifts of Al, Si, P and S were on average 6 to 7% larger than all-electron PySCF's, by up to 0.6 eV, and some metals' were off by as large a share or more. A small shift whose initial- and final-state parts nearly cancel can be off by a larger one. A member with unlike atoms of an element gives the sort that its note names. Unless the quantity names an element, that atom can be of another element from one member to the next, as the one that binds comes first. Outside metals each face has its own zero, its vacuum level, so a change of binding energy between faces includes that of their potentials, and spectra wouldn't show it as it stands. Members can differ in their site and coverage, and their own records have the known errors."], "members": [{"member": "amorphous SiO₂ with 4.1 Si–CH₃ per nm²", "note": "1s of C in C3H6O, bonded to O and 2 C, and to C of the surface; its sort is unchecked against measurements", "r²SCAN": 291.92, "HSE06": 292.01, "PBEsol": 291.96}, {"member": "amorphous SiO₂ with 4.1 F per nm²", "note": "1s of C in C3H6O, bonded to O and 2 C, and to O of the surface; its sort is unchecked against measurements", "r²SCAN": 294.47, "HSE06": 294.61, "PBEsol": 294.41}, {"member": "amorphous SiO₂ with 4.1 OH per nm²", "note": "1s of C in C3H6O, bonded to O and 2 C, and to O of the surface; its sort is unchecked against measurements", "r²SCAN": 294.38, "HSE06": 294.52, "PBEsol": 294.31}, {"member": "amorphous SiO₂ with 2.1 OSiMe₃ and 2.1 OH per nm²", "note": "1s of C in C3H6O, bonded to O and 2 C, and to C of the surface; its sort is unchecked against measurements", "r²SCAN": 291.43, "HSE06": 291.5, "PBEsol": 291.46}, {"member": "dried amorphous SiO₂, with strained, exposed Si and 1.4 free OH per nm²", "note": "1s of C in C3H6O, bonded to O and 2 C, and to O of the surface; its sort is unchecked against measurements", "r²SCAN": 294.1, "HSE06": 294.24, "PBEsol": 294.08}], "agreement": {"margin": 0.1, "all methods": {"on_each_member's_sign": {"agree": 5, "disagree": 0}, "on_each_pair's_order": {"agree": 9, "disagree": 0, "too_close_to_tell": 1}}, "HSE06 against r²SCAN": {"on_each_member's_sign": {"agree": 5, "disagree": 0}, "on_each_pair's_order": {"agree": 9, "disagree": 0, "too_close_to_tell": 1}, "mean_difference": 0.116, "mean_absolute_difference_as_percent_of_the_mean_size": 0.0, "mean_absolute_difference_in_changes_between_members_as_percent_of_their_mean_size": 2.2}, "PBEsol against r²SCAN": {"on_each_member's_sign": {"agree": 5, "disagree": 0}, "on_each_pair's_order": {"agree": 9, "disagree": 0, "too_close_to_tell": 1}, "mean_difference": -0.016, "mean_absolute_difference_as_percent_of_the_mean_size": 0.0, "mean_absolute_difference_in_changes_between_members_as_percent_of_their_mean_size": 3.6}}}, {"quantity": "shift from free acetone's C bonded to O and 2 C, in eV", "methods_and_checks": ["Plane-wave PAW DFT in VASP 6.6.1, as the difference of total energies with and without a core hole, corrected on a surface for the hole's periodic images. Each functional takes the same structure, which r²SCAN+rVV10 in our DFT code relaxed, mostly from a learned potential's proposal. Each element's binding energies are tied to one measured line, so the functionals' agreement on their size shows little, and it's their changes between members that test them. The runs have a frozen core, and on our test molecules r²SCAN's 2p shifts of Al, Si, P and S were on average 6 to 7% larger than all-electron PySCF's, by up to 0.6 eV, and some metals' were off by as large a share or more. A small shift whose initial- and final-state parts nearly cancel can be off by a larger one. A member with unlike atoms of an element gives the sort that its note names. Unless the quantity names an element, that atom can be of another element from one member to the next, as the one that binds comes first. Outside metals each face has its own zero, its vacuum level, so a change of binding energy between faces includes that of their potentials, and spectra wouldn't show it as it stands. Members can differ in their site and coverage, and their own records have the known errors."], "members": [{"member": "amorphous SiO₂ with 4.1 Si–CH₃ per nm²", "note": "1s of C in C3H6O, bonded to O and 2 C, and to C of the surface; counted from free acetone's C bonded to O and 2 C; its sort is unchecked against measurements", "r²SCAN": -1.78, "HSE06": -1.82, "PBEsol": -1.74}, {"member": "amorphous SiO₂ with 4.1 F per nm²", "note": "1s of C in C3H6O, bonded to O and 2 C, and to O of the surface; counted from free acetone's C bonded to O and 2 C; its sort is unchecked against measurements", "r²SCAN": 0.77, "HSE06": 0.78, "PBEsol": 0.71}, {"member": "amorphous SiO₂ with 4.1 OH per nm²", "note": "1s of C in C3H6O, bonded to O and 2 C, and to O of the surface; counted from free acetone's C bonded to O and 2 C; its sort is unchecked against measurements", "r²SCAN": 0.68, "HSE06": 0.68, "PBEsol": 0.61}, {"member": "amorphous SiO₂ with 2.1 OSiMe₃ and 2.1 OH per nm²", "note": "1s of C in C3H6O, bonded to O and 2 C, and to C of the surface; counted from free acetone's C bonded to O and 2 C; its sort is unchecked against measurements", "r²SCAN": -2.27, "HSE06": -2.33, "PBEsol": -2.24}, {"member": "dried amorphous SiO₂, with strained, exposed Si and 1.4 free OH per nm²", "note": "1s of C in C3H6O, bonded to O and 2 C, and to O of the surface; counted from free acetone's C bonded to O and 2 C; its sort is unchecked against measurements", "r²SCAN": 0.4, "HSE06": 0.4, "PBEsol": 0.38}], "agreement": {"margin": 0.1, "all methods": {"on_each_member's_sign": {"agree": 5, "disagree": 0}, "on_each_pair's_order": {"agree": 9, "disagree": 0, "too_close_to_tell": 1}}, "HSE06 against r²SCAN": {"on_each_member's_sign": {"agree": 5, "disagree": 0}, "on_each_pair's_order": {"agree": 9, "disagree": 0, "too_close_to_tell": 1}, "mean_difference": -0.018, "mean_absolute_difference_as_percent_of_the_mean_size": 1.9, "mean_absolute_difference_in_changes_between_members_as_percent_of_their_mean_size": 2.1}, "PBEsol against r²SCAN": {"on_each_member's_sign": {"agree": 5, "disagree": 0}, "on_each_pair's_order": {"agree": 9, "disagree": 0, "too_close_to_tell": 1}, "mean_difference": -0.016, "mean_absolute_difference_as_percent_of_the_mean_size": 3.7, "mean_absolute_difference_in_changes_between_members_as_percent_of_their_mean_size": 3.6}}}, {"quantity": "shift from free acetone's C bonded to 3 H and C, in eV", "methods_and_checks": ["Plane-wave PAW DFT in VASP 6.6.1, as the difference of total energies with and without a core hole, corrected on a surface for the hole's periodic images. Each functional takes the same structure, which r²SCAN+rVV10 in our DFT code relaxed, mostly from a learned potential's proposal. Each element's binding energies are tied to one measured line, so the functionals' agreement on their size shows little, and it's their changes between members that test them. The runs have a frozen core, and on our test molecules r²SCAN's 2p shifts of Al, Si, P and S were on average 6 to 7% larger than all-electron PySCF's, by up to 0.6 eV, and some metals' were off by as large a share or more. A small shift whose initial- and final-state parts nearly cancel can be off by a larger one. A member with unlike atoms of an element gives the sort that its note names. Unless the quantity names an element, that atom can be of another element from one member to the next, as the one that binds comes first. Outside metals each face has its own zero, its vacuum level, so a change of binding energy between faces includes that of their potentials, and spectra wouldn't show it as it stands. Members can differ in their site and coverage, and their own records have the known errors."], "members": [{"member": "amorphous SiO₂ with 4.1 Si–CH₃ per nm²", "note": "1s of C in C3H6O, bonded to 3 H and C; counted from free acetone's C bonded to 3 H and C; its sort is unchecked against measurements", "r²SCAN": -1.24, "HSE06": -1.26, "PBEsol": -1.28}, {"member": "amorphous SiO₂ with 4.1 F per nm²", "note": "1s of C in C3H6O, bonded to 3 H and C; the mean of 1 at -0.68 and 1 at -0.27 in r²SCAN; counted from free acetone's C bonded to 3 H and C; its sort is unchecked against measurements", "r²SCAN": -0.47, "HSE06": -0.48, "PBEsol": -0.52}, {"member": "amorphous SiO₂ with 4.1 OH per nm²", "note": "1s of C in C3H6O, bonded to 3 H and C; the mean of 1 at -0.69 and 1 at -0.35 in r²SCAN; counted from free acetone's C bonded to 3 H and C; its sort is unchecked against measurements", "r²SCAN": -0.52, "HSE06": -0.53, "PBEsol": -0.58}, {"member": "amorphous SiO₂ with 2.1 OSiMe₃ and 2.1 OH per nm²", "note": "1s of C in C3H6O, bonded to 3 H and C; counted from free acetone's C bonded to 3 H and C; its sort is unchecked against measurements", "r²SCAN": -1.71, "HSE06": -1.73, "PBEsol": -1.75}, {"member": "dried amorphous SiO₂, with strained, exposed Si and 1.4 free OH per nm²", "note": "1s of C in C3H6O, bonded to 3 H and C; the mean of 1 at -0.96 and 1 at -0.58 in r²SCAN; counted from free acetone's C bonded to 3 H and C; its sort is unchecked against measurements", "r²SCAN": -0.77, "HSE06": -0.78, "PBEsol": -0.8}], "agreement": {"margin": 0.1, "all methods": {"on_each_member's_sign": {"agree": 5, "disagree": 0}, "on_each_pair's_order": {"agree": 9, "disagree": 0, "too_close_to_tell": 1}}, "HSE06 against r²SCAN": {"on_each_member's_sign": {"agree": 5, "disagree": 0}, "on_each_pair's_order": {"agree": 9, "disagree": 0, "too_close_to_tell": 1}, "mean_difference": -0.014, "mean_absolute_difference_as_percent_of_the_mean_size": 1.5, "mean_absolute_difference_in_changes_between_members_as_percent_of_their_mean_size": 0.9}, "PBEsol against r²SCAN": {"on_each_member's_sign": {"agree": 5, "disagree": 0}, "on_each_pair's_order": {"agree": 9, "disagree": 0, "too_close_to_tell": 1}, "mean_difference": -0.044, "mean_absolute_difference_as_percent_of_the_mean_size": 4.7, "mean_absolute_difference_in_changes_between_members_as_percent_of_their_mean_size": 2.2}}}, {"quantity": "shift from the substrate's own line, of a surface atom that the species has changed, in eV", "methods_and_checks": ["Plane-wave PAW DFT in VASP 6.6.1, as the difference of total energies with and without a core hole, corrected on a surface for the hole's periodic images. Each functional takes the same structure, which r²SCAN+rVV10 in our DFT code relaxed, mostly from a learned potential's proposal. Each element's binding energies are tied to one measured line, so the functionals' agreement on their size shows little, and it's their changes between members that test them. The runs have a frozen core, and on our test molecules r²SCAN's 2p shifts of Al, Si, P and S were on average 6 to 7% larger than all-electron PySCF's, by up to 0.6 eV, and some metals' were off by as large a share or more. A small shift whose initial- and final-state parts nearly cancel can be off by a larger one. A member with unlike atoms of an element gives the sort that its note names. Unless the quantity names an element, that atom can be of another element from one member to the next, as the one that binds comes first. Outside metals each face has its own zero, its vacuum level, so a change of binding energy between faces includes that of their potentials, and spectra wouldn't show it as it stands. Members can differ in their site and coverage, and their own records have the known errors."], "members": [{"member": "amorphous SiO₂ with 4.1 Si–CH₃ per nm²", "note": "2p3/2 of surface Si bonded to 3 O, and to O of the species; its sort is unchecked against measurements", "r²SCAN": -0.29, "HSE06": -0.27, "PBEsol": -0.26}, {"member": "amorphous SiO₂ with 4.1 F per nm²", "note": "2p3/2 of surface Si bonded to 3 O, and to O of the species; its sort is unchecked against measurements", "r²SCAN": -0.38, "HSE06": -0.38, "PBEsol": -0.37}, {"member": "amorphous SiO₂ with 4.1 OH per nm²", "note": "1s of surface O bonded to Si, and to C of the species; its sort is unchecked against measurements", "r²SCAN": -0.09, "HSE06": -0.07, "PBEsol": -0.03}, {"member": "amorphous SiO₂ with 2.1 OSiMe₃ and 2.1 OH per nm²", "note": "2p3/2 of surface Si bonded to O and 2 C, and to O of the species; its sort is unchecked against measurements", "r²SCAN": -2.2, "HSE06": -2.22, "PBEsol": -2.07}, {"member": "dried amorphous SiO₂, with strained, exposed Si and 1.4 free OH per nm²", "note": "2p3/2 of surface Si bonded to 3 O, and to O of the species; its sort is unchecked against measurements", "r²SCAN": -0.04, "HSE06": -0.03, "PBEsol": -0.03}], "agreement": {"margin": 0.1, "all methods": {"on_each_member's_sign": {"agree": 3, "disagree": 0, "too_close_to_tell": 2}, "on_each_pair's_order": {"agree": 8, "disagree": 0, "too_close_to_tell": 2}}, "HSE06 against r²SCAN": {"on_each_member's_sign": {"agree": 3, "disagree": 0, "too_close_to_tell": 2}, "on_each_pair's_order": {"agree": 8, "disagree": 0, "too_close_to_tell": 2}, "mean_difference": 0.006, "mean_absolute_difference_as_percent_of_the_mean_size": 2.3, "mean_absolute_difference_in_changes_between_members_as_percent_of_their_mean_size": 2.2}, "PBEsol against r²SCAN": {"on_each_member's_sign": {"agree": 3, "disagree": 0, "too_close_to_tell": 2}, "on_each_pair's_order": {"agree": 8, "disagree": 0, "too_close_to_tell": 2}, "mean_difference": 0.048, "mean_absolute_difference_as_percent_of_the_mean_size": 8.0, "mean_absolute_difference_in_changes_between_members_as_percent_of_their_mean_size": 6.3}}}]}